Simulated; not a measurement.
{"formula": "MgZnO2", "space_group": "P3m1", "property": "relaxed structure and formation energy", "method": {"name": "r²SCAN", "program": "dft", "known_error": "On oxides and halides in our tests, it missed measured formation enthalpies by 0.07 eV per atom and volumes by 1% on average. Its competing phases and elements may have used any of our builds. Put on one zero, their energies agreed within 0.13 meV per atom in nine of ten, but about one magnetic run in fifty ended in another state."}, "notes": ["A learned potential took the relaxation's first steps, and DFT finished it. No distortion of lower symmetry was looked for, except any that an order of spins or orbitals brings, so the crystal may be unstable against one.", "The hull is built from a list of measured and predicted phases of these elements, in the same method. Most of those were relaxed by a learned potential and then loosely by DFT, which in a few left the potential's cell as it was.", "A label such as O1 counts that element's sites, in the structure's order.", "The formation energy is relative to hcp Mg, hcp Zn and O₂ molecules.", "The gap of an oxide of Zn, Cd, In or tetravalent Sn in r²SCAN is often half the real one."], "values": {"formation_energy_eV_per_atom": -2.216, "energy_above_hull_meV_per_atom": 89, "cohesive_energy_eV_per_atom": 4.43, "band_gap_eV": 2.49, "gap_is_direct": true, "least_direct_gap_eV": 2.49, "density_g_per_cm3": 4.73, "volume_Å3_per_atom": 10.68, "magnetic_order": "none", "dimensions_of_bonding": 3, "is_polar": true, "nearest_neighbours_Å": {"Zn–O": 1.86, "Mg–O": 1.98}, "neighbours": {"Mg": "6 O (3 at 1.98 and 3 at 2.30 Å) [MgO₆ octahedron, uneven bonds, angles 84 to 103°]", "Zn": "4 O (1 at 1.86 and 3 at 2.04 Å) [ZnO₄ tetrahedron, angles 99 to 119°]", "O1": "1 Zn at 1.86 Å and 3 Mg at 1.98 Å", "O2": "3 Zn at 2.04 Å and 3 Mg at 2.30 Å"}, "shortest_distances_of_other_pairs_Å": {"Mg–Zn": 3.03, "Mg–Mg": 3.09, "Zn–Zn": 3.09}, "lowest_mixture_of_other_formulas": [{"formula": "MgO", "space_group": "Fm-3m", "share_of_atoms": 0.5, "formation_energy_eV_per_atom": -2.973, "structure_is_from": "the Materials Project"}, {"formula": "ZnO", "space_group": "P6_3mc", "share_of_atoms": 0.5, "formation_energy_eV_per_atom": -1.636, "structure_is_from": "the Materials Project"}], "energy_above_that_mixture_meV_per_atom": 89}, "measured": ["Measured on Mg0.5Zn0.5O (alloy): band gap 4.5 eV (film).", "Measured on MgZnO2 (alloy, P63mc): band gap 4.5 eV (film)."], "structure": {"cell": {"a": 3.092, "c": 5.162}, "sites": [["Mg", "1a", 0, 0, 0], ["Zn", "1b", "1/3", "2/3", 0.4734], ["O", "1b", "1/3", "2/3", 0.834], ["O", "1c", "2/3", "1/3", 0.2823]], "relaxed_in": "r²SCAN", "before_relaxation": {"source": "a calculated one from the Alexandria database", "space_group": "P3m1", "cell": {"a": 3.141, "c": 5.231}, "sites": [["Mg", "1a", 0, 0, 0], ["Zn", "1b", "1/3", "2/3", 0.4755], ["O", "1b", "1/3", "2/3", 0.8375], ["O", "1c", "2/3", "1/3", 0.2844]]}}, "notes_on_the_results": {"notes": ["Through its 6 O, Mg shares edges with 6 Mg and 3 Zn, and corners with 6 Zn. Through its 4 O, Zn shares edges with 3 Mg, and corners with 6 Mg and 6 Zn (Zn–O–Zn 99°).", "Another structure of this formula, one from the Materials Project in space group R-3m, lies 39 meV per atom below the crystal. That structure has a formation energy of −2.254 eV per atom and 9.5 Å³ per atom, and is listed with 4 atoms in its primitive cell. On its own mesh of k-points, that structure's gap is 3.4 eV in r²SCAN.", "No moments survive from a start with parallel spins.", "The band gap is direct, at Γ."]}, "run_times": {"relaxation_and_ground_state": ["The learned potential PET-MAD, first guess at the structure, which DFT may not use (4 atoms): 12 s on 4 vCPUs (AMD EPYC).", "r²SCAN single point, 2 runs (4 atoms): 5 s (243 k-points, spin-polarised) and 5 s (1,029 k-points) on 4 vCPUs (AMD EPYC).", "r²SCAN relaxation (4 atoms, 243 k-points, 5 steps): 5 s on 4 vCPUs (AMD EPYC).", "r²SCAN single point with band energies, 2 runs (4 atoms, 243 k-points): 4 s (bands at 4 k-points) and 8 s (bands at 173 k-points) on 4 vCPUs (AMD EPYC).", "Together these used 2.6 vCPU-minutes."]}}